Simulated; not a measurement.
{"material": "amorphous Si₆₀Ca₃₃Al₇ oxynitride with 8% N", "family": "silicate glasses and oxynitrides", "design": {"base": "Si", "second": "Al", "second_percent": 7, "third": "Ca", "third_percent": 33, "fourth": null, "fourth_percent": 0, "nitrogen": 8}, "nominal_atomic_percent": {"Al": 2.72, "Ca": 12.83, "N": 4.89, "O": 56.23, "Si": 23.33}, "method": "The learned potential PET-MAD-S 1.6 cooled 6 melts of about 101 atoms (starting temperature 3700 to 4000 K) at 82 to 88 K/ps, with its pressure corrected to DFT's, to 45% of their starting temperature, and then to 300 K in a few ps. r²SCAN+rVV10 then relaxed each glass's atoms and volume at 0 K. Springs kept the hot anions from pairing. So fast a quench leaves more disorder than a real glass has, and the composition may really crystallise or unmix. VASP then calculated the cells in r²SCAN+rVV10 at one k-point, without spin. A cell counts as relaxed if no force is over 0.15 eV/Å. A learned potential proposes how the ions follow a strain or a field, and directions in which it slides are pinned. That can leave one cell's modulus a fifth too high. The moduli are Voigt's averages, an upper bound. Neighbours are counted within 1.32 times the cation's usual distance to its three nearest anions, and their means are over the cations. The mean bond length averages each kind of bond's median. The formation energy is from the elements' crystals and molecules, whose runs had their own cutoff and k-meshes, with no correction. The electrons' responses are plain r²SCAN's. The spectrum is of independent electrons on a finer mesh, with the empty bands raised by HSE06's shift. Tauc's line is fitted where α is 30,000 to 200,000 per cm, and no gap is given where it ends well below the cells' lowest transitions. The index is at 633 nm, from ε∞ in a finite field, with that spectrum's dispersion.", "check_against_measurements": {"summary": "Against measurements on dense films and bulk glasses of oxides and oxynitrides, this method's mean error, and its root-mean-square error in a change, were: density 1% low and 5% (45 cases); Young's modulus 18% low and 21% (29 cases); index 1% high and 3% (34 cases); dielectric constant κ 3% low and 37% (76 cases); Tauc gap 13% low and 23% (31 cases, and 1 with no value). Over amorphous materials of all sorts, they were 1% high and 2% for 50 bond lengths, and 1% high and 13% for 53 coordination numbers. No formation energy or thermal conductivity was compared.", "properties": {"density": {"bar": "met", "least_change_taken_as_resolved": "12%"}, "Young's modulus": {"bar": "missed, with an error in a change of 21% (23% among films), against a bar of 11% and 64% for predicting no change", "least_change_taken_as_resolved": "26%"}, "refractive index": {"bar": "missed, with an error in a change of 4.1% among films, against a bar of 3.5% and 19% for predicting no change", "least_change_taken_as_resolved": "7%"}, "dielectric constant κ": {"bar": "missed, with an error in a change of 37% (45% among films), against a bar of 15% and 90% for predicting no change", "least_change_taken_as_resolved": "57%"}, "Tauc gap": {"bar": "missed, with an error in a change of 23%, against a bar of 9% and 39% for predicting no change", "least_change_taken_as_resolved": "26%"}, "mean bond length": {"bar": "missed, with an error in a change of 2.7% among films, against a bar of 2% and 22% for predicting no change", "least_change_taken_as_resolved": "4%"}, "mean coordination number": {"bar": "missed, with an error in a change of 13% (15% among films), against a bar of 10% and 69% for predicting no change", "least_change_taken_as_resolved": "17%"}}}, "density_g_per_cm3": {"mean": 2.683, "standard_error": 0.023, "cells": 6}, "youngs_modulus_gpa": {"mean": 71.956, "standard_error": 3.696, "cells": 6}, "refractive_index": {"mean": 1.626, "standard_error": 0.006, "cells": 4}, "static_dielectric_constant": {"mean": 7.466, "standard_error": 0.13, "cells": 4}, "tauc_gap_ev": {"mean": 6.012, "standard_error": 0.137, "cells": 4}, "mean_coordination": {"mean": 4.657, "standard_error": 0.035, "cells": 6}, "mean_bond_length_angstrom": {"mean": 1.968, "standard_error": 0.005, "cells": 6}, "formation_energy_ev_per_atom": {"mean": -2.984, "standard_error": 0.009, "cells": 6}, "reuss_lower_bound_on_youngs_modulus_gpa": 59.37, "neighbours": {"Al": {"N": {"number": 0.176, "median_distance_angstrom": 1.879}, "O": {"number": 3.941, "median_distance_angstrom": 1.764}}, "Ca": {"N": {"number": 0.385, "median_distance_angstrom": 2.441}, "O": {"number": 5.551, "median_distance_angstrom": 2.394}}, "N": {"Al": {"number": 0.103, "median_distance_angstrom": 1.879}, "Ca": {"number": 1.034, "median_distance_angstrom": 2.441}, "Si": {"number": 2.207, "median_distance_angstrom": 1.682}}, "O": {"Al": {"number": 0.196, "median_distance_angstrom": 1.764}, "Ca": {"number": 1.266, "median_distance_angstrom": 2.394}, "Si": {"number": 1.468, "median_distance_angstrom": 1.636}}, "Si": {"N": {"number": 0.454, "median_distance_angstrom": 1.682}, "O": {"number": 3.56, "median_distance_angstrom": 1.636}}}, "spectrum": {"note": "Near and below the gap it includes the defect states that so fast a quench leaves.", "photon_energy_ev": [5.0, 5.5, 6.0, 6.5, 7.0, 7.5, 8.0, 8.5, 9.0], "epsilon_2": [0.003, 0.019, 0.054, 0.109, 0.234, 0.449, 0.788, 1.185, 1.693]}, "notes_on_the_results": {"remarks": ["HSE06's highest filled and lowest empty levels at Γ, which may be a defect's, lie 4.68, 4.54, 4.13, 5.15 eV apart in the cells. It puts the six levels on each side of the gap 1.10 eV further apart, on average, than r²SCAN does.", "Tauc's line is fitted to the cells' mean r²SCAN spectrum of independent electrons, raised by that much, where α is 30,000 to 200,000 cm⁻¹. α first reaches 10,000 cm⁻¹ at 6.05 eV and 100,000 cm⁻¹ at 7.60 eV.", "The cells' own indices are 1.623, 1.620, 1.618, 1.644, and those cells' mean density is 2.698 g/cm³."]}, "run_times": ["melt and quench on the learned potential PET-MAD-S 1.6 (with VASP's single points, to correct its pressure), 6 runs (98 to 103 atoms): 7,583 to 10,697 s each on 4 vCPUs (AMD EPYC).", "r²SCAN+rVV10 relaxation in VASP, 6 runs (98 to 103 atoms): 364 to 1,083 s each on 16 vCPUs (AMD EPYC, Intel Xeon).", "r²SCAN response to a field in VASP, 4 runs (100 to 103 atoms): 941 to 2,026 s each on 16 vCPUs (AMD EPYC, Intel Xeon).", "r²SCAN+rVV10 force constants in VASP, 4 runs (100 to 103 atoms): 545 to 1,341 s each on 16 vCPUs (AMD EPYC, Intel Xeon).", "r²SCAN+rVV10 elastic constants in VASP, 6 runs (98 to 103 atoms): 744 to 2,451 s each on 16 vCPUs (AMD EPYC, Intel Xeon).", "HSE06 levels in VASP, 4 runs (100 to 103 atoms): 184 to 235 s each on 16 vCPUs (AMD EPYC, Intel Xeon).", "r²SCAN optical spectrum in VASP, 4 runs (100 to 103 atoms): 563 to 987 s each on 16 vCPUs (AMD EPYC)."]}